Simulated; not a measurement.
{"formula": "CsCuZnSe2", "space_group": "Cmme", "property": "electric field gradients and quadrupole couplings", "method": {"name": "r²SCAN+rVV10", "program": "dft", "known_error": "In our tests on 74 crystals, 83 quadrupole couplings of various elements lay typically 10% from the measured ones, and within 25% four times in five, though small ones can be far off."}, "notes": ["The gradients are for atoms at rest. Vzz is the tensor's principal value of largest size. A coupling is the size of eQVzz/h, for the isotope's tabulated quadrupole moment Q (Stone, IAEA, INDC(NDS)-0833, 2021).", "The remaining notes are on the crystal's structure and ground state.", "r²SCAN+rVV10 puts Cu's and Ag's filled d levels too high, so such a compound's gap is typically 0.6 to 1.1 eV too narrow, and can close."], "structure": {"cell": {"a": 6.154, "b": 14.004, "c": 6.201}, "sites": [["Cs", "4g", 0, 0.25, 0.2331], ["Cu", "4c", 0, 0, 0], ["Zn", "4b", 0.25, 0, 0.5], ["Se", "8m", 0, 0.1017, 0.7167]], "relaxed_in": "r²SCAN+rVV10", "starting_structure": "a calculated one from the Alexandria database"}, "values": {"sites": {"Cs": {"Vzz_1e21_V_per_m2": -1.81, "asymmetry": 0.4, "isotope": "133Cs", "quadrupole_coupling_size_MHz": 0.15, "highest_NQR_line_MHz": 0.032}, "Cu": {"Vzz_1e21_V_per_m2": -9.82, "asymmetry": 0.31, "Vzz_axis": "towards a neighbouring Se", "isotope": "63Cu", "quadrupole_coupling_size_MHz": 52.2, "highest_NQR_line_MHz": 26.5}, "Zn": {"Vzz_1e21_V_per_m2": 1.02, "asymmetry": 0.11, "isotope": "67Zn", "quadrupole_coupling_size_MHz": 3.01, "highest_NQR_line_MHz": 0.9}, "Se": {"Vzz_1e21_V_per_m2": 4.83, "asymmetry": 0.38}}}, "ground_state": {"method": "r²SCAN+rVV10", "program": "dft", "energy_above_hull_meV_per_atom": 37, "magnetic_order": "none"}, "notes_on_the_results": {"notes": ["By Löwdin's projections, Cu's d orbitals hold 9.81 electrons, and dxy + dx²−y² − (dxz + dyz)/2 − dz² is +0.13, with z along the axis of Vzz. These counts move charge from anions to cations, so they compare only between sites with like neighbours, and to about 0.03 electron. A positive imbalance makes Vzz more positive, but uneven p orbitals, which aren't counted, often outweigh it."]}, "run_times": {"this_property": ["r²SCAN+rVV10 single point with electric field gradients (10 atoms, 144 k-points): 24 s on 4 vCPUs (Intel Xeon).", "r²SCAN+rVV10 single point (10 atoms, 144 k-points): 32 s on 4 vCPUs (Intel Xeon).", "Together these used 3.7 vCPU-minutes."]}}